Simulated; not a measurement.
{"formula": "Nb13In3", "space_group": "Amm2", "property": "orbital make-up of the electronic states", "method": {"name": "r²SCAN, with Löwdin's projections of the states", "program": "our DFT code", "known_error": "In our tests on 61 crystals, our DFT code and VASP agreed within 0.05 eV on a centre and 1 point on a share nine times in ten, but another choice of orbitals often changes a share by 10 to 60% of itself, and typically moves a centre by 0.1 eV, or by 0.3 for an early metal's d and 0.7 for a metal's p."}, "notes": ["Our DFT code projects the states on free atoms' orbitals, made orthogonal by Löwdin's method, and our own script averages over energy, so counts and shares are approximate.", "A shell's centre is the mean energy of the middle 80% of its filled states, over all its element's atoms, and its marks are the means around their 10% and 90% points. Its count includes its share of the bonds, so a formally empty shell has one too.", "Energies are from the Fermi level, and states are counted down to −17 eV. A shell may have gaps between its marks, so its centre is a mean and needn't be a level. Weight in a distant band can pull a mark far out, and the centre too.", "Densities of states are of both spins, and are converged to about 5%, except beside narrow peaks and in dips. Those at the Fermi level are averaged over about 0.1 eV, so beside a steep edge they take in its tail.", "The rest of the states lies in shells that aren't named, such as most elements' outer s, or in no orbital, as between the atoms. Most metals' empty p shells aren't projected on, so their neighbours' counts and shares take in part of that weight.", "These states are calculated without spin–orbit coupling, which would split In 5p."], "structure": {"cell": {"a": 6.851, "b": 9.261, "c": 9.43}, "sites": [["Nb", "2a", 0, 0, 0], ["Nb", "2a", 0, 0, 0.4898], ["Nb", "2b", 0.5, 0, 0.0039], ["Nb", "4c", 0.2442, 0, 0.2463], ["Nb", "4d", 0, 0.2381, 0.2422], ["Nb", "4e", 0.5, 0.2381, 0.2409], ["Nb", "8f", 0.2455, 0.2439, 0.9975], ["In", "2b", 0.5, 0, 0.4905], ["In", "4c", 0.2477, 0, 0.7493]], "relaxed_in": "r²SCAN", "starting_structure": "a calculated one from the Alexandria database"}, "values": {"filled_shells": {"Nb 4d": {"electrons_per_atom": 4.2, "centre_eV": -1.81, "lower_mark_eV": -3.5, "upper_mark_eV": -0.4}, "In 5s": {"electrons_per_atom": 1.0, "centre_eV": -6.47, "lower_mark_eV": -8.2, "upper_mark_eV": -2.8}, "In 5p": {"electrons_per_atom": 2.3, "centre_eV": -2.89, "lower_mark_eV": -5.8, "upper_mark_eV": -0.7}}, "states_at_the_fermi_level_per_eV_per_atom": 0.91, "mean_states_per_eV_per_atom_in_ranges_from_the_fermi_level": {"−1.5 to 0 eV": 1.12, "−0.3 to 0 eV": 0.92, "0 to 0.3 eV": 0.89, "0 to 1.5 eV": 0.71}, "shares_at_the_fermi_level_percent": {"Nb 4d": 82, "In 5p": 7, "In 5s": 1, "the rest": 10}, "states_at_the_fermi_level_per_eV_per_atom_of_its_element": {"Nb 4d": 0.92, "In 5s": 0.062, "In 5p": 0.32}}, "ground_state": {"method": "r²SCAN", "program": "our DFT code", "energy_above_hull_meV_per_atom": 53, "magnetic_order": "none"}, "notes_on_the_results": {"notes": ["Within 1.5 eV of the Fermi level the density of states, per eV and atom and averaged over about 0.1 eV, is highest (1.62) at the lower end of that range. Within 1.5 eV of the Fermi level it is lowest (0.53) at +1.45 eV."]}, "run_times": {"this_property": ["Our DFT code, r²SCAN single point with density of states (16 atoms, 180 k-points, 10×10×10 k-mesh for the density of states): 63 s on 16 vCPUs (AMD EPYC)."]}}